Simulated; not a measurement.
{"series": "Wet etching of Ga(OH)₂(H₂O)–OZn(OH)(H₂O)₂, with 3 further water molecules", "what_changes": "the etchant", "about": "These values are gathered from the members' own records, and the series may have further members that aren't given here. A pair of members is compared in the methods that have both. The methods disagree on it if two put it in opposite orders, each by more than any stated margin, and it's otherwise too close to tell if one is within that margin. Signs are counted likewise. A percentage is null where the mean size is within the margin. Agreement between methods doesn't show that they're right.", "quantities": [{"quantity": "the free-energy barrier at 25 °C, in kJ/mol, as the largest rise from the separate reactants, their complex or an intermediate", "methods_and_checks": ["Each cluster is a free molecule, whose name gives the bond that breaks after a dash, or as atoms 1 and 2 of its SMILES, and one step's rate isn't a film's etch rate. The functionals' values are def2-TZVPD single points by PySCF 2.15.1, in SMD water unless another continuum is named, on B3LYP-D4's structures, which a learned potential proposed, and with B3LYP-D4's vibrations. Any CCSD(T) is Psi4 1.11's DLPNO, with MP2's correction to the basis limit and ωB97M-V's solvation. The separate reactants are the cluster alone, and the etchant with its waters, each at 1 mol/L but for water, which is pure. Every method's barrier is along the path whose top is the lowest found by ωB97M-V, though it may start from a minimum beside that path, and every method's highest free energy is on that same path, which needn't be the lowest by the other methods. These calculations missed their check against measurements. ωB97M-V's barriers are 13 kJ/mol (17%) off on average for molecules in water, and order 49 of 53 clearly different pairs rightly, but its differences are about as far off as the measured ones are large. Against films' etch rates it's 27 kJ/mol (30%) off for Si, Ge and their compounds, and 44 (54%) too low for metals' oxides. It orders only 24 of 35 clear pairs of films rightly, and wrongly makes nitride faster than silica in dilute HF, and Ge slower than Si in H₂O₂.", "A metal starts with at most four neighbours here, fewer than it has in many solids, and so may react far more easily than its film. Its levels include its uptake of water, which is taken to be fast, so they aren't like for like with a nonmetal's. It can take up only the case's own few waters, which it shares with any second metal, so it may still have too few.", {"for": ["OH⁻", "H₃O⁺ (hydrolysis)"], "about": "Water's own path also runs in such a bath, so a barrier above water's doesn't mean that this etchant slows the step."}, {"for": ["HF with H₃O⁺", "HCl"], "about": "The etchant's parts start together, and the cost of bringing them together from a dilute bath is left out."}], "members": [{"member": "water", "note": "Hydrolysis. The cluster's form has OH(Ga) and OH(Ga)(Zn) in place of the named form's O(Ga)(Zn) and OH₂(Ga), since none was found that is clearly lower by ωB97M-V.", "ωB97M-V": 29.4, "PBE0-D3(BJ)": 48.8, "r²SCAN-D4": 33.4, "LC-ωPBE-D3(BJ)": 39.2, "ωB97M-V in C-PCM": 34.6}, {"member": "OH⁻", "note": "Hydrolysis. The cluster's form has OH(Ga) and OH(Ga)(Zn) in place of the named form's O(Ga)(Zn) and OH₂(Ga), since none was found that is clearly lower by ωB97M-V.", "ωB97M-V": 27.1, "PBE0-D3(BJ)": 30.4, "r²SCAN-D4": 24.8, "LC-ωPBE-D3(BJ)": 28.5, "ωB97M-V in C-PCM": 26.7}, {"member": "H₃O⁺ (hydrolysis)", "note": "Hydrolysis. The cluster's form has OH(Ga) and OH(Ga)(Zn) in place of the named form's O(Ga)(Zn) and OH₂(Ga), since none was found that is clearly lower by ωB97M-V.", "ωB97M-V": 66.5, "PBE0-D3(BJ)": 70.4, "r²SCAN-D4": 63.5, "LC-ωPBE-D3(BJ)": 71.8, "ωB97M-V in C-PCM": 58.3}, {"member": "HF", "note": "Binding first. The cluster's form has OH(Ga) and OH(Ga)(Zn) in place of the named form's O(Ga)(Zn) and OH₂(Ga), since none was found that is clearly lower by ωB97M-V.", "ωB97M-V": 36.1, "PBE0-D3(BJ)": 40.7, "r²SCAN-D4": 37.2, "LC-ωPBE-D3(BJ)": 39.2, "ωB97M-V in C-PCM": 36.7}, {"member": "F⁻", "note": "Binding first. The cluster's form has OH(Ga) and OH(Ga)(Zn) in place of the named form's O(Ga)(Zn) and OH₂(Ga), since none was found that is clearly lower by ωB97M-V.", "ωB97M-V": 27.8, "PBE0-D3(BJ)": 29.2, "r²SCAN-D4": 25.9, "LC-ωPBE-D3(BJ)": 34.4, "ωB97M-V in C-PCM": 17.1}, {"member": "HF₂⁻", "note": "Binding first. The cluster's form has OH(Ga) and OH(Ga)(Zn) in place of the named form's O(Ga)(Zn) and OH₂(Ga), since none was found that is clearly lower by ωB97M-V.", "ωB97M-V": 28.2, "PBE0-D3(BJ)": 25.1, "r²SCAN-D4": 29.8}, {"member": "HF with H₃O⁺", "note": "Binding first. Its zero leaves out the coming together of HF and H₃O⁺ from a dilute bath, whose free energy is +21 kJ/mol by ωB97M-V at 1 mol/L, from three waters round each. The cluster's form has OH(Ga) and OH(Ga)(Zn) in place of the named form's O(Ga)(Zn) and OH₂(Ga), since none was found that is clearly lower by ωB97M-V. Its record lists a doubt.", "ωB97M-V": 53.6, "PBE0-D3(BJ)": 46.7, "r²SCAN-D4": 34.1, "LC-ωPBE-D3(BJ)": 48.0, "ωB97M-V in C-PCM": 56.9}, {"member": "H₃PO₄", "note": "Direct. The cluster's form has OH(Ga) and OH(Ga)(Zn) in place of the named form's O(Ga)(Zn) and OH₂(Ga), since none was found that is clearly lower by ωB97M-V. Its record lists a doubt.", "ωB97M-V": 39.5, "PBE0-D3(BJ)": 44.3, "r²SCAN-D4": 35.0, "LC-ωPBE-D3(BJ)": 41.6, "ωB97M-V in C-PCM": 46.9}, {"member": "HCl", "note": "Binding first. Its zero leaves out the coming together of Cl⁻ and H₃O⁺ from a dilute bath, whose free energy is +22 kJ/mol by ωB97M-V at 1 mol/L, from three waters round each. The cluster's form has OH(Ga) and OH(Ga)(Zn) in place of the named form's O(Ga)(Zn) and OH₂(Ga), since none was found that is clearly lower by ωB97M-V.", "ωB97M-V": 51.7, "PBE0-D3(BJ)": 45.9, "r²SCAN-D4": 47.6, "LC-ωPBE-D3(BJ)": 47.6, "ωB97M-V in C-PCM": 56.0}, {"member": "H₂O₂, keeping its O–O bond", "note": "Binding first. The cluster's form has OH(Ga) and OH(Ga)(Zn) in place of the named form's O(Ga)(Zn) and OH₂(Ga), since none was found that is clearly lower by ωB97M-V.", "ωB97M-V": 36.4, "PBE0-D3(BJ)": 51.9, "r²SCAN-D4": 36.7, "LC-ωPBE-D3(BJ)": 46.4, "ωB97M-V in C-PCM": 42.7}, {"member": "oxalic acid", "note": "Binding first. The cluster's form has OH(Ga) and OH(Ga)(Zn) in place of the named form's O(Ga)(Zn) and OH₂(Ga), since none was found that is clearly lower by ωB97M-V.", "ωB97M-V": 53.7, "PBE0-D3(BJ)": 58.3, "r²SCAN-D4": 53.5, "LC-ωPBE-D3(BJ)": 55.9, "ωB97M-V in C-PCM": 60.1}]}, {"quantity": "the path's highest free energy above the separate reactants at 25 °C, in kJ/mol", "methods_and_checks": ["Each cluster is a free molecule, whose name gives the bond that breaks after a dash, or as atoms 1 and 2 of its SMILES, and one step's rate isn't a film's etch rate. The functionals' values are def2-TZVPD single points by PySCF 2.15.1, in SMD water unless another continuum is named, on B3LYP-D4's structures, which a learned potential proposed, and with B3LYP-D4's vibrations. Any CCSD(T) is Psi4 1.11's DLPNO, with MP2's correction to the basis limit and ωB97M-V's solvation. The separate reactants are the cluster alone, and the etchant with its waters, each at 1 mol/L but for water, which is pure. Every method's barrier is along the path whose top is the lowest found by ωB97M-V, though it may start from a minimum beside that path, and every method's highest free energy is on that same path, which needn't be the lowest by the other methods. These calculations missed their check against measurements. ωB97M-V's barriers are 13 kJ/mol (17%) off on average for molecules in water, and order 49 of 53 clearly different pairs rightly, but its differences are about as far off as the measured ones are large. Against films' etch rates it's 27 kJ/mol (30%) off for Si, Ge and their compounds, and 44 (54%) too low for metals' oxides. It orders only 24 of 35 clear pairs of films rightly, and wrongly makes nitride faster than silica in dilute HF, and Ge slower than Si in H₂O₂.", "A metal starts with at most four neighbours here, fewer than it has in many solids, and so may react far more easily than its film. Its levels include its uptake of water, which is taken to be fast, so they aren't like for like with a nonmetal's. It can take up only the case's own few waters, which it shares with any second metal, so it may still have too few.", {"for": ["OH⁻", "H₃O⁺ (hydrolysis)"], "about": "Water's own path also runs in such a bath, so a barrier above water's doesn't mean that this etchant slows the step."}, {"for": ["HF with H₃O⁺", "HCl"], "about": "The etchant's parts start together, and the cost of bringing them together from a dilute bath is left out."}], "members": [{"member": "water", "ωB97M-V": 25.8, "PBE0-D3(BJ)": 37.7, "r²SCAN-D4": 19.3, "LC-ωPBE-D3(BJ)": 36.9, "ωB97M-V in C-PCM": 23.0}, {"member": "OH⁻", "ωB97M-V": -3.4, "PBE0-D3(BJ)": -1.8, "r²SCAN-D4": -11.7, "LC-ωPBE-D3(BJ)": 3.6, "ωB97M-V in C-PCM": -18.1}, {"member": "H₃O⁺ (hydrolysis)", "ωB97M-V": 7.1, "PBE0-D3(BJ)": 21.2, "r²SCAN-D4": 4.3, "LC-ωPBE-D3(BJ)": 23.9, "ωB97M-V in C-PCM": -11.5}, {"member": "HF", "ωB97M-V": -3.9, "PBE0-D3(BJ)": 9.5, "r²SCAN-D4": -6.6, "LC-ωPBE-D3(BJ)": 8.1, "ωB97M-V in C-PCM": -11.4}, {"member": "F⁻", "ωB97M-V": 27.8, "PBE0-D3(BJ)": 27.6, "r²SCAN-D4": 15.0, "LC-ωPBE-D3(BJ)": 34.4, "ωB97M-V in C-PCM": 13.6}, {"member": "HF₂⁻", "ωB97M-V": 14.7, "PBE0-D3(BJ)": 12.3, "r²SCAN-D4": 0.4, "LC-ωPBE-D3(BJ)": 20.2, "ωB97M-V in C-PCM": -0.4}, {"member": "HF with H₃O⁺", "ωB97M-V": -51.5, "PBE0-D3(BJ)": -38.2, "r²SCAN-D4": -54.8, "LC-ωPBE-D3(BJ)": -38.3, "ωB97M-V in C-PCM": -69.7}, {"member": "H₃PO₄", "ωB97M-V": -20.0, "PBE0-D3(BJ)": -9.5, "r²SCAN-D4": -30.3, "LC-ωPBE-D3(BJ)": -9.4, "ωB97M-V in C-PCM": -16.8}, {"member": "HCl", "ωB97M-V": -24.3, "PBE0-D3(BJ)": -14.9, "r²SCAN-D4": -21.9, "LC-ωPBE-D3(BJ)": -15.4, "ωB97M-V in C-PCM": -37.1}, {"member": "H₂O₂, keeping its O–O bond", "ωB97M-V": 26.2, "PBE0-D3(BJ)": 38.9, "r²SCAN-D4": 14.7, "LC-ωPBE-D3(BJ)": 40.2, "ωB97M-V in C-PCM": 21.6}, {"member": "oxalic acid", "ωB97M-V": -30.6, "PBE0-D3(BJ)": -18.1, "r²SCAN-D4": -34.3, "LC-ωPBE-D3(BJ)": -19.1, "ωB97M-V in C-PCM": -10.4}], "agreement": {"margin": 4.0, "all methods": {"on_each_member's_sign": {"agree": 7, "disagree": 2, "too_close_to_tell": 2}, "on_each_pair's_order": {"agree": 41, "disagree": 5, "too_close_to_tell": 9}}, "PBE0-D3(BJ) against ωB97M-V": {"on_each_member's_sign": {"agree": 9, "disagree": 0, "too_close_to_tell": 2}, "on_each_pair's_order": {"agree": 48, "disagree": 1, "too_close_to_tell": 6}, "mean_difference": 8.8, "mean_absolute_difference_as_percent_of_the_mean_size": 43.3, "mean_absolute_difference_in_changes_between_members_as_percent_of_their_mean_size": 21.1}, "r²SCAN-D4 against ωB97M-V": {"on_each_member's_sign": {"agree": 8, "disagree": 0, "too_close_to_tell": 3}, "on_each_pair's_order": {"agree": 48, "disagree": 1, "too_close_to_tell": 6}, "mean_difference": -6.71, "mean_absolute_difference_as_percent_of_the_mean_size": 33.4, "mean_absolute_difference_in_changes_between_members_as_percent_of_their_mean_size": 19.7}, "LC-ωPBE-D3(BJ) against ωB97M-V": {"on_each_member's_sign": {"agree": 9, "disagree": 0, "too_close_to_tell": 2}, "on_each_pair's_order": {"agree": 49, "disagree": 0, "too_close_to_tell": 6}, "mean_difference": 10.7, "mean_absolute_difference_as_percent_of_the_mean_size": 49.8, "mean_absolute_difference_in_changes_between_members_as_percent_of_their_mean_size": 13.1}, "ωB97M-V in C-PCM against ωB97M-V": {"on_each_member's_sign": {"agree": 7, "disagree": 1, "too_close_to_tell": 3}, "on_each_pair's_order": {"agree": 44, "disagree": 3, "too_close_to_tell": 8}, "mean_difference": -7.74, "mean_absolute_difference_as_percent_of_the_mean_size": 56.1, "mean_absolute_difference_in_changes_between_members_as_percent_of_their_mean_size": 40.2}}}, {"quantity": "the free energy of the whole reaction with the neutral reagent, between separate molecules with no explicit water at 25 °C, in kJ/mol", "methods_and_checks": ["Each cluster is a free molecule, whose name gives the bond that breaks after a dash, or as atoms 1 and 2 of its SMILES, and one step's rate isn't a film's etch rate. The functionals' values are def2-TZVPD single points by PySCF 2.15.1, in SMD water unless another continuum is named, on B3LYP-D4's structures, which a learned potential proposed, and with B3LYP-D4's vibrations. Any CCSD(T) is Psi4 1.11's DLPNO, with MP2's correction to the basis limit and ωB97M-V's solvation. The separate reactants are the cluster alone, and the etchant with its waters, each at 1 mol/L but for water, which is pure.", "Against eight measured equilibria, ωB97M-V's net reactions are 28 kJ/mol (109%) too favourable for the four in which HF replaces a borate's OH, and 6 (47%) off on average for the rest.", {"for": ["HF"], "about": "Against the NBS tables (Wagman et al., J. Phys. Chem. Ref. Data 11, Suppl. 2, 1982), ωB97M-V in SMD hydrates a lone HF 14 kJ/mol (43%) too weakly, and a water 4 kJ/mol (16%) too strongly, which by itself makes the side with HF too high."}], "members": [{"member": "water", "note": "The form of [OH][Zn](<-[OH2])(<-[OH2])[O][Ga]([OH])([OH])<-[OH2] that is used has OH(Ga) and OH(Ga)(Zn) in place of the named form's O(Ga)(Zn) and OH₂(Ga), since none was found that is clearly lower by ωB97M-V.", "ωB97M-V": 63.7, "PBE0-D3(BJ)": 70.6, "r²SCAN-D4": 71.0, "LC-ωPBE-D3(BJ)": 67.1, "CCSD(T)": 59.6, "ωB97M-V in C-PCM": 85.1}, {"member": "HF", "note": "The form of [OH][Zn](<-[OH2])(<-[OH2])[O][Ga]([OH])([OH])<-[OH2] that is used has OH(Ga) and OH(Ga)(Zn) in place of the named form's O(Ga)(Zn) and OH₂(Ga), since none was found that is clearly lower by ωB97M-V.", "ωB97M-V": 22.8, "PBE0-D3(BJ)": 30.5, "r²SCAN-D4": 28.4, "LC-ωPBE-D3(BJ)": 25.2, "CCSD(T)": 21.6, "ωB97M-V in C-PCM": 46.2}, {"member": "H₃PO₄", "note": "The form of [OH][Zn](<-[OH2])(<-[OH2])[O][Ga]([OH])([OH])<-[OH2] that is used has OH(Ga) and OH(Ga)(Zn) in place of the named form's O(Ga)(Zn) and OH₂(Ga), since none was found that is clearly lower by ωB97M-V.", "ωB97M-V": 28.3, "PBE0-D3(BJ)": 31.7, "r²SCAN-D4": 33.7, "LC-ωPBE-D3(BJ)": 28.9, "CCSD(T)": 25.1, "ωB97M-V in C-PCM": 44.8}, {"member": "HCl", "note": "The form of [OH][Zn](<-[OH2])(<-[OH2])[O][Ga]([OH])([OH])<-[OH2] that is used has OH(Ga) and OH(Ga)(Zn) in place of the named form's O(Ga)(Zn) and OH₂(Ga), since none was found that is clearly lower by ωB97M-V.", "ωB97M-V": -0.3, "PBE0-D3(BJ)": 2.3, "r²SCAN-D4": 6.6, "LC-ωPBE-D3(BJ)": 3.9, "CCSD(T)": -3.3, "ωB97M-V in C-PCM": 23.5}, {"member": "H₂O₂, keeping its O–O bond", "note": "The form of [OH][Zn](<-[OH2])(<-[OH2])[O][Ga]([OH])([OH])<-[OH2] that is used has OH(Ga) and OH(Ga)(Zn) in place of the named form's O(Ga)(Zn) and OH₂(Ga), since none was found that is clearly lower by ωB97M-V.", "ωB97M-V": 74.7, "PBE0-D3(BJ)": 82.7, "r²SCAN-D4": 79.7, "LC-ωPBE-D3(BJ)": 79.7, "CCSD(T)": 69.3, "ωB97M-V in C-PCM": 96.6}, {"member": "oxalic acid", "note": "The form of [OH][Zn](<-[OH2])(<-[OH2])[O][Ga]([OH])([OH])<-[OH2] that is used has OH(Ga) and OH(Ga)(Zn) in place of the named form's O(Ga)(Zn) and OH₂(Ga), since none was found that is clearly lower by ωB97M-V.", "ωB97M-V": 40.4, "PBE0-D3(BJ)": 43.6, "r²SCAN-D4": 44.5, "LC-ωPBE-D3(BJ)": 42.9, "CCSD(T)": 38.5, "ωB97M-V in C-PCM": 59.6}], "agreement": {"margin": 4.0, "all methods": {"on_each_member's_sign": {"agree": 5, "disagree": 0, "too_close_to_tell": 1}, "on_each_pair's_order": {"agree": 14, "disagree": 0, "too_close_to_tell": 1}}, "PBE0-D3(BJ) against ωB97M-V": {"on_each_member's_sign": {"agree": 5, "disagree": 0, "too_close_to_tell": 1}, "on_each_pair's_order": {"agree": 14, "disagree": 0, "too_close_to_tell": 1}, "mean_difference": 5.3, "mean_absolute_difference_as_percent_of_the_mean_size": 13.8, "mean_absolute_difference_in_changes_between_members_as_percent_of_their_mean_size": 8.6}, "r²SCAN-D4 against ωB97M-V": {"on_each_member's_sign": {"agree": 5, "disagree": 0, "too_close_to_tell": 1}, "on_each_pair's_order": {"agree": 15, "disagree": 0}, "mean_difference": 5.72, "mean_absolute_difference_as_percent_of_the_mean_size": 14.9, "mean_absolute_difference_in_changes_between_members_as_percent_of_their_mean_size": 4.3}, "LC-ωPBE-D3(BJ) against ωB97M-V": {"on_each_member's_sign": {"agree": 5, "disagree": 0, "too_close_to_tell": 1}, "on_each_pair's_order": {"agree": 14, "disagree": 0, "too_close_to_tell": 1}, "mean_difference": 3.02, "mean_absolute_difference_as_percent_of_the_mean_size": 7.9, "mean_absolute_difference_in_changes_between_members_as_percent_of_their_mean_size": 5.6}, "CCSD(T) against ωB97M-V": {"on_each_member's_sign": {"agree": 5, "disagree": 0, "too_close_to_tell": 1}, "on_each_pair's_order": {"agree": 14, "disagree": 0, "too_close_to_tell": 1}, "mean_difference": -3.13, "mean_absolute_difference_as_percent_of_the_mean_size": 8.2, "mean_absolute_difference_in_changes_between_members_as_percent_of_their_mean_size": 5.5}, "ωB97M-V in C-PCM against ωB97M-V": {"on_each_member's_sign": {"agree": 5, "disagree": 0, "too_close_to_tell": 1}, "on_each_pair's_order": {"agree": 14, "disagree": 0, "too_close_to_tell": 1}, "mean_difference": 21.0, "mean_absolute_difference_as_percent_of_the_mean_size": 54.8, "mean_absolute_difference_in_changes_between_members_as_percent_of_their_mean_size": 9.7}}}]}